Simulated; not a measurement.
{"formula": "HgBeTe2", "space_group": "I-42d", "property": "vacancy", "of": {"defect": "Te vacancy", "ends_as": "Hg on Te's site beside a vacancy of Hg", "charge": 0}, "method": {"name": "r²SCAN+rVV10 supercell, relaxed in a fixed cell", "program": "dft", "known_error": "In 25 pure metals the vacancy's energy was 0.3 eV from the measured one on average and up to 1.1 eV off, and five vacancies other than O's in compounds with a gap were 0.2 to 1.1 eV too low; no alloy or metallic compound was checked, and of magnetic compounds only two oxides, whose O vacancies were 0.3 and 0.9 eV too high."}, "notes": ["It is in a supercell of 64 atoms that repeats every 12.3 Å.", "In the compound the chemical potential of Te is at most its element's, and wherever it is lower, the vacancy costs less by as much.", "Only the neutral defect was calculated, though in a crystal with a gap a charged one may cost less.", "The values leave out spin–orbit coupling.", "The remaining notes are on the crystal's structure and ground state.", "The gap in r²SCAN+rVV10 is typically 20 to 30% too narrow, by our tests.", "With spin–orbit coupling a gap in r²SCAN+rVV10 is usually too narrow, so it needn't be nearer the real one than the gap without."], "structure": {"cell": {"a": 6.127, "c": 11.804}, "sites": [["Hg", "4a", 0, 0, 0], ["Be", "4b", 0, 0, 0.5], ["Te", "8d", 0.3021, 0.25, 0.125]], "relaxed_in": "r²SCAN+rVV10", "starting_structure": "a calculated one from the Alexandria database"}, "values": {"formation_energy_with_its_atom_put_in_its_element_eV": 2.1, "the_same_with_no_atom_moved_eV": 3.98, "element_as": "trigonal Te (space group P3_121)", "change_of_net_moment_muB": 0.0}, "ground_state": {"method": "r²SCAN+rVV10", "program": "dft", "energy_above_hull_meV_per_atom": 13, "magnetic_order": "none"}, "notes_on_the_results": {"notes": ["Relaxing moves the nearest atoms: 2 Be by 0.26 to 0.51 Å outwards; 2 Hg by between 2.30 Å inwards and 0.34 Å outwards. One Hg atom moves into the empty site and leaves its own, so the defect is an antisite beside a vacancy of Hg. The distances that shorten by 0.4 Å or more, to under 3.6 Å, are 1 Be–Hg from 4.33 to 2.64 Å, 1 Hg–Hg from 4.25 to 3.21 Å and 1 Be–Hg from 4.25 to 3.38 Å.", "The crystal's gap in r²SCAN+rVV10 is 1.45 eV, and the vacancy leaves no level deep in it, and no free electrons or holes. Its filled levels lie in the valence band or near it, so any electrons that it frees lie that low, which doesn't rule out a deep donor.", "A learned potential (PET-OMat) gave DFT its first guess. It also pushed the atoms around this vacancy to look for other minima, and the lowest that it reached in that way led DFT to the form that counts. Such a search can miss a still lower one. Also relaxed: the same site from its first guess, 0.07 eV higher (its largest move is Hg's 0.92 Å and its shortest new contact is Hg–Hg at 2.73 Å)."]}, "run_times": {"this_property": ["The learned potential PET-OMat, relaxations of a supercell with a vacancy (63 atoms, 1 defect position): 51 s on 16 vCPUs (AMD EPYC).", "r²SCAN+rVV10 relaxation in a fixed cell, 4 runs (9 k-points): from 57 s (63 atoms, 5 steps) to 2.9 min (63 atoms, 17 steps) on 16 vCPUs (AMD EPYC), summing to 6.4 min.", "r²SCAN+rVV10 single point, 9 runs (63 atoms): from 34 s (9 k-points) to 93 s (9 k-points, spin-polarised) on 16 vCPUs (AMD EPYC), summing to 10 min.", "r²SCAN+rVV10 single point, 2 runs (8 atoms): 6 s (128 k-points) and 8 s (72 k-points) on 4 vCPUs (Intel Xeon 6975P-C).", "Together these used 4.6 vCPU-hours.", "Its runs, timed or not, include those on the perfect crystal, but not any shared ones behind its element's energy."]}}